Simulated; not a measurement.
{"formula": "C17H17ClN2O3", "space_group": "P-1", "property": "point defect", "of": {"defect": "N vacancy", "site": ["N", "2i", 0.4555, 0.755, 0.4183]}, "method": {"name": "HSE06 supercell at one k-point, with the atoms held where r²SCAN+rVV10 left them after a search in PBEsol, and corrected for its size", "program": "VASP 6.6.1, with our DFT code for the band gap and the permittivities, and pydefect 0.10.1 for the correction", "known_error": "Seven anion vacancies' levels were 0.5 eV from measured ones on average."}, "notes": ["Charges from +3 to −1 were calculated, in a supercell of 160 atoms whose images lie 10.7 Å apart. There, at one mean-value k-point, away from Γ, VASP relaxed 16 defect structures with PBEsol, and then, with r²SCAN+rVV10, the best at each charge that the defect held. A relaxation stops, often at its first step in the second functional, once it is predicted to gain under 4 meV more in the first or 8 meV in the second, and that gain is counted. One that runs out of steps may have up to 50 meV left. The size correction (after Kumagai and Oba) uses a static permittivity of 3.1 to 3.6 by axis. Of two sites it is on the one that is lowest at a charge of +1, by 2.24 eV in PBEsol. Its other charges were started only there, and on another site its levels may differ.", "Only the nearest neighbours are listed, so longer bonds may be left out.", "The remaining notes are on the crystal's structure and ground state.", "In a crystal of molecules, the gap in r²SCAN+rVV10 was typically 35 to 45% narrower than by G₀W₀ in our tests."], "caution": "Some of these results are doubtful; see the notes after them.", "structure": {"cell": {"a": 8.297, "b": 9.509, "c": 11.107, "alpha": 112.41, "beta": 97.36, "gamma": 106.4}, "sites": [["C", "2i", 0.0124, 0.4633, 0.2704], ["C", "2i", 0.1009, 0.9589, 0.3169], ["C", "2i", 0.0781, 0.1029, 0.6707], ["C", "2i", 0.1038, 0.5289, 0.8399], ["C", "2i", 0.1259, 0.2681, 0.6715], ["C", "2i", 0.1493, 0.6498, 0.9719], ["C", "2i", 0.1649, 0.3999, 0.8151], ["C", "2i", 0.1788, 0.8751, 0.6742], ["C", "2i", 0.1951, 0.0293, 0.665], ["C", "2i", 0.2527, 0.6448, 0.0776], ["C", "2i", 0.3127, 0.2299, 0.1803], ["C", "2i", 0.3006, 0.1063, 0.235], ["C", "2i", 0.2668, 0.3942, 0.922], ["C", "2i", 0.2786, 0.2976, 0.611], ["C", "2i", 0.311, 0.5158, 0.0527], ["C", "2i", 0.307, 0.4174, 0.5648], ["C", "2i", 0.3934, 0.2189, 0.6141], ["H", "2i", 0.0132, 0.2681, 0.6091], ["H", "2i", 0.0404, 0.3517, 0.2312], ["H", "2i", 0.0449, 0.533, 0.6456], ["H", "2i", 0.045, 0.8035, 0.661], ["H", "2i", 0.1001, 0.7486, 0.9914], ["H", "2i", 0.1368, 0.5654, 0.3114], ["H", "2i", 0.2083, 0.1826, 0.0887], ["H", "2i", 0.2378, 0.8042, 0.604], ["H", "2i", 0.3079, 0.3419, 0.2556], ["H", "2i", 0.2855, 0.7403, 0.179], ["H", "2i", 0.3148, 0.9961, 0.1647], ["H", "2i", 0.3139, 0.2943, 0.9033], ["H", "2i", 0.3976, 0.155, 0.3307], ["H", "2i", 0.4372, 0.2593, 0.155], ["H", "2i", 0.3915, 0.5101, 0.1343], ["H", "2i", 0.3867, 0.8263, 0.4136], ["H", "2i", 0.4094, 0.666, 0.4484], ["O", "2i", 0.1271, 0.0579, 0.2573], ["O", "2i", 0.2137, 0.9141, 0.3545], ["O", "2i", 0.3586, 0.0965, 0.6526], ["N", "2i", 0.3212, 0.5173, 0.5265], ["N", "2i", 0.4555, 0.755, 0.4183], ["Cl", "2i", 0.3004, 0.9232, 0.8412]], "relaxed_in": "r²SCAN+rVV10", "starting_structure": "a measured one from the Crystallography Open Database"}, "values": {"host_band_gap_eV": 3.48, "stable_charges": [1, 0, -1], "transition_levels": [{"charges": "+1/0", "above_valence_band_eV": 2.22, "below_conduction_band_eV": 1.26}, {"charges": "0/-1", "above_valence_band_eV": 2.61, "below_conduction_band_eV": 0.87}]}, "ground_state": {"method": "r²SCAN+rVV10", "program": "our DFT code", "energy_above_hull_meV_per_atom": 246, "magnetic_order": "none"}, "notes_on_the_results": {"notes": ["VASP then ran HSE06 on three of the defect's structures and on the perfect cell, with the atoms held. Those are the states that were stable in r²SCAN or might become so, and the hybrid hasn't tested any other charge. The valence-band top is the perfect cell's highest level, moved by r²SCAN's step from its k-point to the true top, and the gap of 3.5 eV is HSE06's by our DFT code.", "As the Fermi level rises through the gap, the defect's charge goes from +1 to 0, then −1. (+1/0) lies 2.22 eV above the valence-band top and 1.26 eV below the conduction-band bottom. (0/−1) lies 2.61 eV above the valence-band top and 0.87 eV below the conduction-band bottom.", "Counting from the valence-band top, the study from r²SCAN+rVV10's energies, in the same gap, has (+1/0) at 1.98 eV; (0/−1) at 2.34 eV. Not all of that study's levels are settled.", "At a charge of +1, one H atom nearby moves 2.2 Å away from the site, and then has 1 N at 1.03 Å, while one other H atom moves 1.1 Å towards the site, and 4 atoms have between them formed 1 H–N bond of 1.03 Å and 1 C–H bond of 1.08 Å. At a charge of 0, with one unpaired electron and 52% of the atoms' spin on three C, one H atom nearby moves 2.0 Å away from the site, and then has 1 N at 1.03 Å, while one other H atom moves 1.1 Å towards the site, and 4 atoms have between them formed 1 H–N bond of 1.03 Å and 1 C–H bond of 1.08 Å. At a charge of −1, one H atom nearby moves 2.0 Å away from the site, and then has 1 N at 1.03 Å, while one other H atom moves 1.1 Å towards the site, and 4 atoms have between them formed 1 H–N bond of 1.03 Å and 1 C–H bond of 1.08 Å.", "HSE06 often makes so wide a gap too narrow, by a few tenths of an eV or, in the widest, by over 2 eV, so levels may lie further from one edge or both than is given, and one just inside the true gap may be missed.", "The remaining notes are on the crystal's structure and ground state.", "The crystal's relaxation moved far from the starting structure.", "Its volume ends 8% smaller than in the measured structure from which it began. The calculation leaves out thermal and zero-point expansion."]}, "run_times": {"this_property": ["Our DFT code, r²SCAN single point, 2 runs (80 atoms): 20 s (60 k-points) and 29 s (12 k-points) on 16 vCPUs.", "Our DFT code, r²SCAN single point with band energies, 3 runs (80 atoms): from 35 s (12 k-points, bands at 81 k-points) to 62 s (12 k-points, bands at 70 k-points) on 16 vCPUs, summing to 2.5 min.", "Our DFT code, HSE06 single point with band energies (80 atoms, 12 k-points, bands at 4 k-points): 6.3 min on 32 vCPUs (Intel Xeon).", "Our DFT code, r²SCAN DFPT Γ-point phonons, permittivity and Born charges with their ground state (80 atoms, 36 k-points, further k-points of its own for the field's response): 36 min on 16 vCPUs (Intel Xeon).", "pydefect, finite-size charge corrections, 20 runs: 2 to 3 s each on 4 vCPUs (AMD EPYC), summing to 42 s.", "Its runs, timed or not, include those on the perfect crystal, and the semilocal search for the defect's structures."]}}